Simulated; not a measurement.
{"material": "amorphous SiO₂/largely crystalline HfO₂ with an oxide layer of 75% La and 25% Sm", "family": "dipole layers between amorphous silica and largely crystalline hafnia", "design": {"dopant": "La", "codopant": "Sm", "share": 25}, "added_cations_1e14_per_cm2": {"La": 5.44, "Sm": 1.81}, "method": "Learned potentials made this structure. NEP89 quenched the two films, and PET-MAD relaxed them, and then, with every mass set to 25 u, melted the middle of the stack at 5000 K, held it at 3200 K for 4.5 ps, cooled it to 1400 K in 9 ps and then to 100 K, and relaxed it. r²SCAN in our DFT code at 500 eV (PAW, Γ point, dipole correction) then relaxed it for up to 12 steps, towards 0.12 eV/Å. Atoms tagged 0 stayed where the potentials put them, and those tagged 2 moved as one body. The undoped stacks' and crystalline oxides' values were calculated beforehand in our DFT code, with the same PAW files. A threshold shift is the vacuum step of a blank, which is the same stack with a layer of HfO₂, less this stack's. The learned potential is poor for open 4f shells, so it melted Y in place of Sm, and only the DFT relaxation tells the two apart. There Sm is trivalent, with its 4f electrons held in the core, so their levels are left out of the gap.", "check_against_measurements": "This method missed its check: for six elements, differences between mean shifts were 0.32 V off, where 0.25 was allowed and predicting no change gives 0.44. That supports a large change's direction, and not its size. The other quantities are unchecked. No measured shift was compared for Sm.", "limits": "There is no silicon channel, gate metal or fixed charge, and the layer was put at the interface by hand. The potentials have no explicit long-range electrostatics. PET-MAD's energies favour large dipoles more than r²SCAN's do, so it probably exaggerates differences between layers. The slab's free faces can set its gap. The melt's height is fixed by an assumed volume for each oxide, which the added thickness mostly repeats.", "note": "This is one small glass. Its step scatters from glass to glass by 0.6 to 1.2 V, depending on the layer, so only the mean of many is a prediction. A state's shares are as our DFT code divides it among the atoms, and another division would give other shares.", "caution": "Some of these results are doubtful; see the notes after them.", "zero_of_the_shifts": "The blank only adds HfO₂ to HfO₂, which should shift nothing, yet its vacuum step lies 0.26 ± 0.05 V from that of the stack with no layer, for an unknown cause. So the zero of these shifts is unsure by about that much, and those from the blank were mostly more negative than the measured ones.", "threshold_shift_of_all_cells_V": {"mean": -0.629, "standard_error": 0.072, "cells": 127, "mean_from_the_stack_with_no_layer": -0.373}, "r2SCAN": {"vacuum_step_hafnia_less_silica_eV": -1.636, "slab_gap_eV": 4.062, "highest_filled_state_shares": {"O": 0.95, "Si": 0.03, "Hf": 0.0, "La": 0.02, "Sm": 0.0}, "lowest_empty_state_shares": {"O": 0.45, "Si": 0.01, "Hf": 0.04, "La": 0.49, "Sm": 0.02}, "threshold_shift_V": -0.291, "largest_force_left_eV_per_angstrom": 0.393, "dopants": {"La": {"effective_coordination_number": 5.6, "oxygen_bond_angstrom": 2.409, "share_of_its_oxygens_on_Si": 0.48, "share_of_its_oxygens_on_Hf": 0.63}, "Sm": {"effective_coordination_number": 5.47, "oxygen_bond_angstrom": 2.295, "share_of_its_oxygens_on_Si": 0.42, "share_of_its_oxygens_on_Hf": 0.67}}, "Si_O_Si_bridges": 40, "oxygens_on_one_Si": 15, "O_O_bonds": 0}, "structure_from_the_learned_potentials": {"cell_angstrom": [10.5, 10.5, 29.0], "elements": "O O O O Si O O Si Si Si O O Si O O O O Si Si O O O O O Si Si O Si O O O O O Si Si Si O Si Si Si Si O O O O O O Si O O O O O O O O O O Si Si Si O O Si O O Si O O O Si O O O O O Hf O O Hf O O O O Hf O O O O O O O Hf O Hf O Hf O O Hf O O Hf Hf Hf Hf O Hf Hf O O Hf O O Hf O O O O O O Hf Hf O Hf O O O O O Hf Hf Hf O O Hf O Hf O O Hf O O O O O La O Sm La O O La Sm O O O O La La O O La O", "tags": "10110100000110001001000101100101011111111000110110010101111011101001000121111222212212211111221112221112111221121212212121112112121222221221122211111111111111111111", "positions_angstrom": [[2.507, 6.481, 10.216], [8.428, 9.501, 7.165], [1.264, 2.444, 9.332], [8.92, 3.787, 11.341], [6.46, 1.243, 5.688], [8.83, 8.647, 11.952], [7.334, 5.438, 5.405], [0.918, 10.482, 6.203], [5.293, 10.36, 7.933], [8.407, 6.592, 5.864], [3.147, 2.494, 5.772], [8.185, 6.318, 10.947], [7.797, 7.923, 10.963], [2.041, 4.934, 5.742], [6.105, 4.55, 7.655], [6.341, 0.931, 7.281], [5.26, 0.084, 9.521], [0.314, 2.493, 8.015], [7.405, 8.448, 7.86], [1.524, 10.386, 9.857], [0.814, 1.424, 6.925], [8.409, 8.034, 5.033], [5.873, 8.886, 7.472], [4.729, 5.196, 9.898], [0.693, 5.272, 6.609], [5.58, 7.468, 12.866], [5.426, 1.476, 11.78], [3.574, 0.929, 5.817], [9.287, 2.164, 8.408], [5.288, 2.707, 9.385], [3.861, 0.274, 7.292], [4.817, 8.667, 13.727], [2.281, 0.068, 5.305], [0.516, 9.458, 8.981], [5.664, 3.309, 16.01], [9.456, 5.34, 11.279], [10.104, 5.684, 12.703], [1.089, 6.491, 9.431], [8.96, 1.124, 9.608], [9.438, 2.523, 12.216], [5.002, 9.1, 15.307], [7.872, 6.982, 7.356], [10.147, 10.115, 5.254], [5.003, 0.852, 5.018], [6.311, 8.157, 11.602], [0.459, 7.982, 9.583], [0.218, 3.897, 7.274], [5.824, 1.441, 10.238], [6.553, 9.83, 15.266], [9.927, 5.966, 5.838], [1.153, 6.205, 7.837], [4.428, 6.529, 12.21], [7.592, 0.254, 5.028], [0.162, 2.788, 13.198], [3.555, 4.084, 7.782], [7.479, 1.275, 10.15], [3.006, 4.435, 11.848], [10.011, 1.474, 10.957], [1.304, 1.336, 10.532], [6.264, 4.364, 6.023], [3.657, 5.654, 11.052], [9.59, 10.204, 9.242], [0.042, 5.44, 10.075], [4.898, 4.13, 8.696], [2.16, 1.564, 11.802], [6.743, 2.852, 5.574], [3.355, 4.049, 6.156], [3.851, 10.182, 15.64], [0.94, 9.397, 7.407], [4.732, 4.597, 5.468], [8.635, 9.6, 5.556], [7.606, 8.461, 9.45], [4.474, 9.615, 22.166], [8.106, 9.582, 18.257], [1.503, 3.906, 15.367], [1.107, 7.044, 15.383], [8.46, 9.681, 16.143], [7.243, 0.869, 23.926], [1.945, 9.614, 21.96], [0.703, 2.616, 23.548], [7.242, 7.872, 23.938], [5.491, 9.448, 18.265], [7.242, 4.364, 23.932], [4.799, 4.37, 23.974], [1.207, 5.462, 16.493], [4.799, 7.864, 23.977], [4.478, 2.618, 22.161], [8.3, 7.887, 20.278], [8.271, 0.856, 20.344], [5.731, 4.252, 19.872], [0.532, 4.421, 20.132], [0.252, 6.198, 18.312], [5.948, 2.616, 23.555], [9.721, 9.615, 22.169], [4.253, 4.384, 18.409], [3.091, 7.772, 20.232], [6.942, 2.609, 19.892], [4.801, 0.868, 23.977], [7.194, 6.124, 21.977], [5.946, 9.615, 23.558], [9.754, 4.842, 16.566], [4.683, 4.601, 16.244], [9.526, 4.403, 18.691], [0.697, 6.116, 23.551], [1.679, 2.647, 19.8], [1.734, 9.629, 19.872], [0.644, 0.806, 19.886], [3.36, 7.866, 22.446], [5.942, 6.117, 23.558], [2.768, 5.922, 18.022], [3.084, 0.804, 20.239], [8.607, 7.868, 22.459], [9.954, 9.481, 14.829], [7.192, 9.617, 21.973], [6.82, 6.09, 19.937], [4.476, 6.118, 22.158], [10.055, 4.37, 23.979], [5.449, 6.151, 18.302], [1.996, 7.869, 23.924], [5.75, 7.86, 20.123], [9.723, 6.12, 22.165], [1.667, 6.14, 19.867], [6.827, 9.666, 19.858], [8.28, 4.436, 20.385], [3.362, 4.367, 22.443], [8.123, 6.085, 18.405], [3.086, 4.487, 20.241], [1.949, 2.618, 21.96], [6.697, 6.839, 13.883], [1.996, 4.363, 23.917], [4.364, 7.868, 18.533], [3.364, 0.866, 22.443], [8.61, 4.368, 22.458], [10.056, 0.868, 23.977], [9.725, 2.62, 22.165], [0.701, 9.614, 23.55], [0.504, 7.99, 19.956], [8.613, 0.867, 22.455], [1.996, 0.864, 23.914], [5.112, 2.278, 14.88], [9.423, 7.83, 18.566], [1.946, 6.122, 21.964], [10.054, 7.864, 23.982], [7.198, 2.622, 21.971], [4.878, 7.82, 16.297], [5.589, 2.767, 17.586], [9.537, 2.998, 15.31], [8.96, 1.078, 16.352], [6.345, 1.039, 13.593], [1.538, 9.176, 15.951], [8.598, 7.678, 16.389], [5.816, 0.972, 19.768], [2.614, 3.065, 13.461], [9.507, 0.998, 18.514], [0.298, 2.826, 18.224], [8.255, 1.904, 13.132], [2.969, 2.816, 18.26], [2.754, 9.27, 18.123], [9.336, 7.438, 13.82], [4.226, 0.832, 17.977], [8.21, 2.845, 18.392], [7.146, 3.829, 15.605], [6.751, 6.156, 16.211], [0.002, 9.42, 17.653]]}, "structure_after_r2SCAN": {"cell_angstrom": [10.5, 10.5, 29.0], "elements": "O O O O Si O O Si Si Si O O Si O O O O Si Si O O O O O Si Si O Si O O O O O Si Si Si O Si Si Si Si O O O O O O Si O O O O O O O O O O Si Si Si O O Si O O Si O O O Si O O O O O Hf O O Hf O O O O Hf O O O O O O O Hf O Hf O Hf O O Hf O O Hf Hf Hf Hf O Hf Hf O O Hf O O Hf O O O O O O Hf Hf O Hf O O O O O Hf Hf Hf O O Hf O Hf O O Hf O O O O O La O Sm La O O La Sm O O O O La La O O La O", "tags": "10110100000110001001000101100101011111111000110110010101111011101001000121111222212212211111221112221112111221121212212121112112121222221221122211111111111111111111", "positions_angstrom": [[2.49, 6.517, 10.156], [8.428, 9.501, 7.165], [1.249, 2.449, 9.35], [8.902, 3.767, 10.958], [6.46, 1.243, 5.688], [8.743, 8.519, 11.849], [7.334, 5.438, 5.405], [0.918, 10.482, 6.203], [5.293, 10.36, 7.933], [8.407, 6.592, 5.864], [3.147, 2.494, 5.772], [7.978, 6.276, 10.715], [7.671, 7.885, 10.861], [2.041, 4.934, 5.742], [6.105, 4.55, 7.655], [6.341, 0.931, 7.281], [5.236, 0.118, 9.518], [0.314, 2.493, 8.015], [7.405, 8.448, 7.86], [1.514, 10.398, 9.864], [0.814, 1.424, 6.925], [8.409, 8.034, 5.033], [5.873, 8.886, 7.472], [4.75, 5.261, 9.847], [0.693, 5.272, 6.609], [5.373, 7.699, 12.68], [5.364, 1.581, 11.788], [3.574, 0.929, 5.817], [9.287, 2.164, 8.408], [5.293, 2.73, 9.392], [3.861, 0.274, 7.292], [4.536, 8.91, 13.418], [2.281, 0.068, 5.305], [0.507, 9.483, 8.971], [5.048, 3.941, 15.832], [9.229, 5.353, 11.188], [9.469, 5.529, 12.785], [1.056, 6.53, 9.428], [8.916, 1.104, 9.57], [9.354, 2.617, 12.0], [4.659, 9.583, 14.896], [7.872, 6.982, 7.356], [10.147, 10.115, 5.254], [5.003, 0.852, 5.018], [6.162, 8.197, 11.374], [0.444, 8.016, 9.565], [0.218, 3.897, 7.274], [5.805, 1.459, 10.261], [6.155, 10.35, 14.922], [9.927, 5.966, 5.838], [1.153, 6.205, 7.837], [4.296, 6.615, 12.146], [7.592, 0.254, 5.028], [0.044, 2.936, 13.015], [3.555, 4.084, 7.782], [7.454, 1.256, 10.152], [3.052, 4.424, 11.716], [9.963, 1.441, 10.928], [1.264, 1.336, 10.546], [6.264, 4.364, 6.023], [3.642, 5.699, 10.962], [9.582, 10.209, 9.207], [0.027, 5.589, 10.239], [4.898, 4.13, 8.696], [2.052, 1.558, 11.864], [6.743, 2.852, 5.574], [3.355, 4.049, 6.156], [3.443, 10.633, 15.128], [0.94, 9.397, 7.407], [4.732, 4.597, 5.468], [8.635, 9.6, 5.556], [7.626, 8.541, 9.411], [3.942, 10.346, 21.823], [7.612, 10.229, 17.904], [1.08, 4.408, 15.138], [0.82, 7.526, 15.088], [8.199, 10.248, 15.678], [6.711, 1.6, 23.583], [1.413, 10.344, 21.617], [0.171, 3.347, 23.205], [6.71, 8.602, 23.594], [4.99, 10.181, 17.915], [6.71, 5.095, 23.589], [4.267, 5.1, 23.631], [0.81, 5.977, 16.241], [4.267, 8.594, 23.634], [3.946, 3.349, 21.818], [7.808, 8.57, 19.935], [7.75, 1.603, 19.976], [5.23, 4.994, 19.679], [0.028, 5.135, 19.795], [-0.245, 6.87, 17.958], [5.416, 3.347, 23.212], [9.189, 10.346, 21.826], [3.764, 5.107, 18.212], [2.583, 8.509, 19.891], [6.413, 3.338, 19.522], [4.268, 1.599, 23.634], [6.662, 6.855, 21.634], [5.414, 10.346, 23.215], [9.274, 5.598, 16.086], [4.178, 5.296, 16.006], [9.025, 5.135, 18.363], [0.165, 6.847, 23.208], [1.171, 3.358, 19.444], [1.303, 10.376, 19.535], [0.158, 1.515, 19.428], [2.827, 8.597, 22.103], [5.41, 6.848, 23.215], [2.29, 6.632, 17.744], [2.579, 1.535, 19.906], [8.074, 8.598, 22.116], [9.637, 9.93, 14.388], [6.66, 10.348, 21.63], [6.334, 6.83, 19.622], [3.944, 6.849, 21.815], [9.523, 5.101, 23.636], [4.955, 6.834, 18.047], [1.464, 8.6, 23.581], [5.252, 8.603, 19.782], [9.19, 6.85, 21.822], [1.144, 6.886, 19.525], [6.333, 10.398, 19.491], [7.793, 5.15, 20.042], [2.83, 5.098, 22.1], [7.636, 6.773, 18.079], [2.562, 5.209, 19.937], [1.417, 3.349, 21.617], [6.489, 7.16, 13.741], [1.464, 5.094, 23.574], [3.897, 8.584, 18.184], [2.832, 1.597, 22.1], [8.078, 5.099, 22.114], [9.524, 1.598, 23.634], [9.193, 3.351, 21.822], [0.169, 10.344, 23.207], [0.015, 8.769, 19.504], [8.081, 1.598, 22.112], [1.464, 1.595, 23.571], [4.277, 2.758, 15.042], [8.91, 8.538, 18.178], [1.414, 6.853, 21.621], [9.521, 8.595, 23.638], [6.666, 3.353, 21.628], [4.509, 8.418, 16.03], [5.14, 3.557, 17.449], [9.168, 3.706, 14.838], [8.247, 1.742, 15.793], [6.122, 1.901, 13.777], [1.2, 9.724, 15.491], [8.138, 8.27, 16.075], [5.304, 1.688, 19.401], [2.358, 3.252, 13.406], [8.954, 1.713, 18.039], [-0.176, 3.616, 17.808], [8.117, 2.266, 12.953], [2.487, 3.529, 17.95], [2.274, 10.01, 17.746], [9.149, 7.593, 13.808], [3.752, 1.538, 17.55], [7.692, 3.618, 18.004], [6.472, 4.167, 15.092], [6.313, 6.696, 15.973], [-0.568, 10.121, 17.075]]}, "notes_on_the_results": {"known_limit": "Where our DFT code holds a lanthanide's 4f shell in the core, it uses pslibrary's PAW files with an added f projector. That projector was set by agreement with VASP, so a repeat in VASP isn't wholly independent. "}, "run_times": ["melt and quench of 2 cells with the learned potential PET-MAD, 64 runs (164 atoms): 2,258 to 6,462 s each on 4 vCPUs (AMD EPYC, Intel Xeon).", "r²SCAN relaxation in our DFT code, 128 runs (164 atoms): 135 to 974 s each on 16 vCPUs (AMD EPYC, Intel Xeon).", "HSE06 single point in our DFT code, 4 runs (164 atoms): 419 to 680 s each on 16 vCPUs (AMD EPYC, Intel Xeon)."]}